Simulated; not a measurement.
{"film": "amorphous In–Zn oxide (In:Zn = 5:1)", "defect": "one added H", "method": "Plane-wave PAW DFT in VASP 6.6.1, with the potentials In_d, Ga_d_GW, Zn, O and H, at 450 eV, in a periodic amorphous cell of about 72 metal atoms, made self-consistent at the one k-point (¼, ¼, ¼). Each run begins with a rough one in PBEsol, which in a charged cell gives a BRMIX warning, as it starts from neutral atoms. Every run is a single point at a structure that r²SCAN relaxed in our DFT code, in a cell that a learned potential had quenched. A defect's structure is a minimum from a search about one site. It needn't be the lowest there, nor its charge the stable one. The cell has one defect for about 100 O, and a uniform background cancels any charge. Its O are matched to the perfect film's by the least movement, which also names any vacant site, and a distance from the defect is from the nearest of that site and its H. r²SCAN and LAK are meta-GGAs, and HSE06 is a screened hybrid. A shift is a core electron's binding energy, as XPS sees it, less its element's mean in the perfect cell. An initial-state shift has no hole, and is that of the depth of r²SCAN's 1s level, for the metals too. A shift with the hole comes from the cost in total energy of taking an electron from one atom's O 1s, In 3d, Ga 2p or Zn 2p shell and out of the cell, while the valence electrons relax, without spin, and the atoms and the other core electrons are held. That cost less the 1s level's depth is set against its mean over eight O, or two atoms of that metal, drawn at random from the perfect cell, and the difference is added to the initial-state shift. A defect's cell is aligned with the perfect one on the levels of the half of the atoms that lie furthest from the defect. The atoms described are any hydroxyl's O, the nearest metal to any H on metal and, where electrons are trapped, the nearby metal or pair of metals whose spheres gain most s electrons in r²SCAN. Beside an H, those must also match the metals that hold the electrons in our DFT code. If that leaves no O or no metal, the most changed one is added, which is that within 4 Å whose 1s level the defect moves most, up or down. In, Ga and Zn count as bonded to O within 2.65, 2.35 and 2.5 Å, and to H within 2.45, 2.2 and 2.25, and H to O within 1.3.", "film's_making": "The film is modelled by 7 cubic, periodic and stoichiometric cells of 174 atoms, with no surface and no hydrogen of their own. A learned potential cooled each from a melt, at 30 K/ps from 1,900 to 700 K, at no pressure. Most compositions were cooled more slowly, but those like this one then tend to crystallise. 1 more of this film's cells was dropped for beginning to crystallise. r²SCAN relaxed the cells to zero pressure, though a cube keeps a shear stress of about 1 GPa, and aged them: it put a vacancy (neutral, and +2) or a proton at each O, or a hydride beside each metal atom, relaxed, undid that and relaxed again, and kept any form that was over 0.04 eV lower with no O–O or metal–metal bond. A wider search can still find lower ones. A sputtered or ALD film isn't made so, and its structure may differ.", "known_errors": "An initial-state shift can have the wrong sign beside a defect: in our first 450 or so defects, r²SCAN's hole added 0.4 to 1.0 eV at a hydroxyl, and took 0.3 to 1.0 eV from a metal with trapped electrons, 0.2 ± 0.1 from a hydride's metal and 0.1 ± 0.2 from an O beside a vacancy. Beside a charged defect that was alone, with no free carriers, the shifts would be roughly 0.2 eV higher for each positive charge and lower for each negative one, which can be 100% of them, and that isn't added. The few drawn atoms leave the zero of the shifts with a hole unsure by about 0.04 eV, or 8% of a shift of 0.5 eV. In five defects' cells, a cutoff of 600 eV or four k-points moved r²SCAN's shifts by at most 0.01 eV, or 2% of their mean size. Between gases, such shifts were within about 5% of those of PySCF with all electrons, though each metal had only two or three gases. No larger cell was tried, and no second code has repeated a film.", "lab_check": "Against hydroxyls' measured O 1s shifts in eight crystalline hydroxides and oxyhydroxides, r²SCAN's were 14% (0.16 eV) off on average, mostly too small, which passes our bar of 25%. LAK's and HSE06's were 12% off. In amorphous InGaZnO₄, ZnGa₂O₄ and ZnAl₂O₄, seven separations of O 1s from a metal's line, less the same in that metal's own oxide, were 92% (0.23 eV) off in r²SCAN, which misses that bar, though the sources themselves scatter by 0.1 to 0.3 eV. The shifts of metal–metal bonds in GaSe and InSe had the right sign and were 33% too small, but are too few for a test. No shift at a vacancy or a hydride was checked.", "series": "XPS shifts: added H atoms in amorphous In–Zn oxide (In:Zn = 5:1)", "cell": {"name": "cell 3, site 139", "atoms_with_no_defect": "In60 Zn12 O102", "side_Å": 13.24, "film's_density_g/cm³": 6.63}, "charge": "+1", "hydrogen_is": "a hydroxyl", "atoms_within_4_Å_of_the_defect_or_described_below,_by_their_numbers_in_this_cell,_xyz_in_Å": "H 174: 0.00 0.00 0.00; O 139: 0.55 -0.72 -0.36; O 80: -0.50 2.25 0.84; In 22: -0.83 -2.19 -1.34; Zn 65: -2.27 1.32 0.63; O 147: -2.27 -0.33 1.58; In 47: 0.90 -2.29 1.38; In 20: 1.42 0.04 -2.53; O 152: -0.01 1.56 -2.62; O 84: -2.60 -0.97 -1.37; In 50: 2.84 0.87 1.11; O 97: 3.04 0.22 -0.95; O 160: -0.87 -3.04 0.56; In 29: -0.52 2.96 -1.15; O 171: -0.46 -0.98 -3.09; O 96: 2.40 -0.94 2.05; O 113: -2.39 1.93 -1.26; In 3: -2.09 0.51 -2.92; Zn 69: -1.90 -2.24 2.23; O 119: 2.19 -3.19 -0.06; O 156: 2.44 2.95 0.74", "about_this_form": ["A wider search in r²SCAN has since found a lower form at this site and charge.", "The film doesn't go back once this defect is undone, so its changes include a lasting rearrangement."], "atoms": [{"line": "O 1s of atom 139", "is": "a hydroxyl's O", "neighbours_(and_how_many_O_each_metal_has)": "In at 2.24 Å (6 O), In at 2.37 Å (6 O), In at 2.46 Å (6 O); H at 0.971 Å", "from_the_defect_Å": 0.97, "in_the_perfect_film": "Zn at 2.07 Å (4 O), In at 2.16 Å (5 O), In at 2.19 Å (6 O), In at 2.33 Å (6 O)", "moved_from_there_Å": 0.29, "initial-state_shift_in_r²SCAN_eV": 0.8, "of_which_the_change_from_the_perfect_film_eV": 0.55, "shift_with_the_hole_eV": {"r²SCAN": 1.6, "LAK": 1.78, "HSE06": 1.62}}, {"line": "Zn 2p of atom 69", "is": "the most changed metal within 4 Å", "neighbours": "O at 2.02, 2.03, 2.05, 2.08 and 2.12 Å; nearest metal Zn at 2.92 Å", "from_the_defect_Å": 3.69, "in_the_perfect_film": "O at 1.93, 1.94, 2.01 and 2.05 Å; nearest metal Zn at 2.97 Å", "moved_from_there_Å": 0.17, "initial-state_shift_in_r²SCAN_eV": -0.47, "of_which_the_change_from_the_perfect_film_eV": -0.56, "shift_with_the_hole_eV": {"r²SCAN": -0.36, "LAK": -0.37, "HSE06": -0.38}}], "other_atoms_within_4_Å": {"columns": "the atom (and its neighbours), its distance from the defect in Å, its initial-state shift in r²SCAN, and the change in that from the perfect film, in eV", "rows": ["O 80 (In2Zn, was In3Zn) 2.45 0.24 -0.20", "In 22 (6 O) 2.69 -0.41 -0.01", "Zn 65 (4 O) 2.70 0.30 0.25", "O 147 (InZn3) 2.78 -0.25 -0.34", "In 47 (6 O, was 5 O) 2.82 0.00 0.00", "In 20 (6 O) 2.90 0.20 0.05", "O 152 (In4) 3.05 -0.29 0.10", "O 84 (In4) 3.10 -0.35 -0.10", "In 50 (5 O) 3.17 0.74 0.19", "O 97 (In4) 3.19 0.39 -0.05", "O 160 (In3Zn, was In4) 3.21 -0.56 -0.36", "In 29 (5 O) 3.22 -0.24 -0.20", "O 171 (In4) 3.28 -0.18 -0.13", "O 96 (In3) 3.30 0.23 -0.05", "O 113 (In3Zn) 3.32 -0.10 0.03", "In 3 (7 O) 3.62 -0.16 0.02", "O 119 (In4) 3.87 0.37 -0.09", "O 156 (In4) 3.90 0.46 0.40"]}, "initial-state_shifts_in_r²SCAN_of_the_cell's_101_O_other_than_a_hydroxyl's": {"mean_change_from_the_perfect_film_of_the_11_within_4_Å_eV": -0.07, "greatest_eV": {"here": 0.81, "at_the_same_sites_in_the_perfect_film": 0.75}, "number_over_+0.8_eV": {"here": 1, "at_the_same_sites_in_the_perfect_film": 0}}, "rough_addition_to_the_shifts_beside_the_defect_if_it_were_alone,_with_no_background_or_free_carriers,_as_a_point_charge_in_the_film's_calculated_static_permittivity_eV": 0.16, "mean_seconds_for_one_hole_on_16_vCPUs,_with_the_last_two_starting_from_r²SCAN's_orbitals": {"the start in PBEsol": 196, "r²SCAN": 290, "LAK": 392, "HSE06": 2002}, "run_times": ["r²SCAN ground state, with core levels and field gradients, in VASP, 2 runs (174 to 175 atoms): 604 to 826 s each on 16 vCPUs (AMD EPYC).", "single points with a core hole in r²SCAN, then LAK, then HSE06, in VASP, 2 runs (175 atoms): 2,374 to 3,389 s each on 16 vCPUs (AMD EPYC).", "LAK ground state, with core levels and field gradients, in VASP (175 atoms): 941 s on 16 vCPUs (AMD EPYC).", "HSE06 ground state, with core levels and field gradients, in VASP (175 atoms): 2,857 s on 16 vCPUs (AMD EPYC)."]}